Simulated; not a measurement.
{"formula": "MoO3", "space_group": "Pna2_1", "property": "point defect", "of": {"defect": "V on Mo's site"}, "method": {"name": "HSE06 supercell at one k-point, with the atoms held where r²SCAN left them after a search in PBEsol, and corrected for its size", "program": "VASP 6.6.1, with our DFT code for the band gap and the permittivities, and pydefect 0.10.1 for the correction", "known_error": "Twelve levels of V to Ni in five semiconductors, none an oxide or halide, lay 0.2 eV too near the valence band on average and up to 0.75."}, "notes": ["Charges from +3 to −1 were calculated, in a supercell of 64 atoms whose images lie 10.6 Å apart. There, at one mean-value k-point, away from Γ, VASP relaxed 20 defect structures with PBEsol, and then, with r²SCAN, the best at each charge that the defect held. A relaxation stops, often at its first step in the second functional, once it is predicted to gain under 4 meV more in the first or 8 meV in the second, and that gain is counted. One that runs out of steps may have up to 50 meV left. The size correction (after Kumagai and Oba) uses a static permittivity of 10 to 125 by axis.", "VASP then ran HSE06 on six of the defect's structures and on the perfect cell, with the atoms held. Those are the states that were stable in r²SCAN or might become so, and the hybrid hasn't tested any other charge. The valence-band top is the perfect cell's highest level, moved by r²SCAN's step from its k-point to the true top, and the gap of 3.1 eV is HSE06's by our DFT code.", "Where V has a partly filled d or f shell, its levels are less sure, since its structures and spins are r²SCAN's, and a hybrid too can misplace such a shell.", "Only the nearest neighbours are listed, so longer bonds may be left out.", "In such a compound of Mo, HSE06's gap may be too wide as well as too narrow, and the levels' depths err with it.", "The remaining notes are on the crystal's structure and ground state.", "The gap in r²SCAN is typically 20 to 30% too narrow, by our tests."], "caution": "Some of these results are doubtful; see the notes after them.", "structure": {"cell": {"a": 5.587, "b": 5.423, "c": 7.164}, "sites": [["Mo", "4a", 0.0834, 0.006, 0], ["O", "4a", 0.0083, 0.9309, 0.2479], ["O", "4a", 0.1987, 0.2867, 0.4594], ["O", "4a", 0.2512, 0.7711, 0.5362]], "relaxed_in": "r²SCAN", "starting_structure": "a calculated one from the Alexandria database"}, "values": {"host_band_gap_eV": 3.08, "stable_charges": null, "transition_levels": [{"charges": "+2/-1", "above_valence_band_eV": null, "below_conduction_band_eV": null}]}, "ground_state": {"method": "r²SCAN", "program": "our DFT code", "energy_above_hull_meV_per_atom": 0, "magnetic_order": "none"}, "notes_on_the_results": {"notes": ["The study in r²SCAN has these doubts. The closed shell at a charge of +1 came out unstable beside a stable open one, from whose structure it wasn't started. So a lower form or spin of it may have been missed, and its energy and levels aren't settled. That charge may be the lowest in mid-gap, so the energy there isn't settled. The hybrid ran only on its structures, so a level beside a charge of +1 isn't settled here either.", "As the Fermi level rises through the gap, the defect's charge seems to go from +2 to −1. (+2/−1) isn't settled, and came out 1.50 eV above the valence-band top and 1.58 eV below the conduction-band bottom. It takes more than one electron at once (negative U), and there the charge +1 lies 0.49 eV higher and 0 lies 0.65 eV higher.", "Counting from the valence-band top, the study from r²SCAN's energies, in the same gap, has (+3/+2) at 0.12 eV; (+2/−1) at 1.40 eV. Not all of that study's levels are settled.", "At a charge of −1, it has 4 O at 1.66 to 1.92 Å, where Mo had 4 O at 1.73 to 1.91 Å. At a charge of +2, with one unpaired electron and 88% of the atoms' spin on two O, it has 5 O at 1.73 to 1.98 Å, where Mo had 4 O at 1.73 to 1.91 Å (of which 1 O is now 2.13 Å away), and lies 0.8 Å off the site, and one O atom has moved 1.1 Å off its site.", "At a charge of +3, HSE06 leaves a force of 1.8 eV/Å, net of any in the perfect cell, on an atom of a localised state that misses being stable by 0.17 eV, so that state might gain up to some tenths of an eV by relaxing."]}, "run_times": {"this_property": ["Our DFT code, r²SCAN single point (16 atoms, 48 k-points): 8 s on 4 vCPUs (AMD EPYC).", "Our DFT code, HSE06 single point with band energies (16 atoms, 54 k-points, bands at 3 k-points): 83 s on 16 vCPUs (AMD EPYC).", "Our DFT code, r²SCAN single point with band energies (16 atoms, 96 k-points, bands at 4 k-points): 16 s on 4 vCPUs (AMD EPYC).", "Our DFT code, r²SCAN DFPT Γ-point phonons, permittivity and Born charges with their ground state (16 atoms, 72 k-points, further k-points of its own for the field's response): 51 s on 16 vCPUs (AMD EPYC).", "Our DFT code, r²SCAN DFPT Γ-point phonons with their ground state (16 atoms, 280 k-points): 91 s on 16 vCPUs (AMD EPYC).", "pydefect, finite-size charge corrections, 32 runs: 2 to 4 s each on 4 vCPUs (AMD EPYC), summing to 93 s.", "Its runs, timed or not, include those on the perfect crystal, and the semilocal search for the defect's structures."]}}